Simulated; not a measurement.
{"formula": "ZnB12O14(OH)10", "space_group": "P2_1/c", "property": "cell", "units": {"volume": "Å³ per atom", "a": "Å", "b": "Å", "c": "Å", "β": "degrees"}, "notes": ["A calculated cell leaves out zero-point and thermal expansion, unless its method names them.", "The starting structure is a measured one from the Crystallography Open Database, with 94 atoms in the primitive cell.", "A method without structure_from relaxed the crystal itself. Its time sums all of its runs on this crystal, with any search of magnetic orders. A method with structure_from starts from that ground state, whose runs its time leaves out, and so does one with relaxed_again_from, which then relaxes the crystal by its own method. Runs on elements and free atoms, which many crystals share, are mostly left out too. Machines differ, so like runs' times can differ severalfold. K-points are counted before symmetry."], "calculated": {"the local density approximation": [{"method": "LDA", "program": "our DFT code", "caution": "Some of these results are doubtful; see the notes after them.", "values": {"volume": 8.41, "a": 11.202, "b": 8.455, "c": 8.538, "β": 102}, "vCPU_hours": 1.1, "longest_run": "Our DFT code, LDA single point with band energies (94 atoms, 12 k-points, bands at 60 k-points): 53 s on 16 vCPUs (Intel Xeon)", "notes_on_the_results": {"notes": ["Its relaxation moved far from the starting structure, so its bonding may differ from the real crystal's."]}}], "GGAs": [{"method": "AM05", "program": "VASP 6.6.1", "values": {"volume": 9.06, "a": 11.576, "b": 8.633, "c": 8.706, "β": 101.67}}, {"method": "BLYP", "program": "our DFT code", "values": {"volume": 9.64, "a": 11.894, "b": 8.754, "c": 8.89, "β": 101.82}, "vCPU_hours": 1.4, "longest_run": "Our DFT code, BLYP single point with band energies (94 atoms, 12 k-points, bands at 50 k-points): 63 s on 16 vCPUs (AMD EPYC)"}, {"method": "PBE", "program": "VASP 6.6.1", "values": {"volume": 9.33, "a": 11.727, "b": 8.69, "c": 8.792, "β": 101.91}}, {"method": "PBE", "program": "our DFT code", "values": {"volume": 9.32, "a": 11.722, "b": 8.69, "c": 8.79, "β": 101.89}, "vCPU_hours": 1.2, "longest_run": "Our DFT code, PBE single point with band energies (94 atoms, 12 k-points, bands at 50 k-points): 72 s on 16 vCPUs (AMD EPYC)"}, {"method": "PBEsol", "program": "our DFT code", "values": {"volume": 8.88, "a": 11.466, "b": 8.588, "c": 8.664, "β": 101.76}, "vCPU_hours": 0.96, "longest_run": "Our DFT code, PBEsol relaxation (94 atoms, 54 k-points, 2 steps): 43 s on 16 vCPUs (Intel Xeon)"}, {"method": "PBEsol", "program": "VASP 6.6.1", "values": {"volume": 8.89, "a": 11.466, "b": 8.588, "c": 8.665, "β": 101.76}}, {"method": "revPBE", "program": "our DFT code", "values": {"volume": 9.74, "a": 11.945, "b": 8.797, "c": 8.904, "β": 101.78}, "vCPU_hours": 1.0, "longest_run": "Our DFT code, revPBE relaxation (94 atoms, 12 k-points, 12 steps): 60 s on 16 vCPUs (AMD EPYC)"}, {"method": "RPBE", "program": "our DFT code", "values": {"volume": 9.84, "a": 11.999, "b": 8.818, "c": 8.934, "β": 101.83}, "vCPU_hours": 1.3, "longest_run": "Our DFT code, RPBE relaxation (94 atoms, 12 k-points, 10 steps): 71 s on 16 vCPUs (AMD EPYC)"}], "GGAs with dispersion forces": [{"method": "BEEF-vdW", "program": "VASP 6.6.1", "values": {"volume": 9.4, "a": 11.798, "b": 8.69, "c": 8.824, "β": 102.47}}, {"method": "optB86b-vdW", "program": "VASP 6.6.1", "values": {"volume": 8.89, "a": 11.499, "b": 8.576, "c": 8.681, "β": 102.61}}, {"method": "optB88-vdW", "program": "VASP 6.6.1", "values": {"volume": 8.92, "a": 11.532, "b": 8.573, "c": 8.695, "β": 102.68}}, {"method": "PBE+D3", "program": "our DFT code", "values": {"volume": 8.99, "a": 11.553, "b": 8.599, "c": 8.708, "β": 102.26}, "vCPU_hours": 0.94, "longest_run": "Our DFT code, PBE+D3 relaxation (94 atoms, 12 k-points, 10 steps): 46 s on 16 vCPUs (AMD EPYC)"}, {"method": "rev-vdW-DF2", "program": "VASP 6.6.1", "values": {"volume": 8.93, "a": 11.522, "b": 8.584, "c": 8.69, "β": 102.54}}, {"method": "revPBE+D3", "program": "our DFT code", "values": {"volume": 9.04, "a": 11.58, "b": 8.615, "c": 8.725, "β": 102.43}, "vCPU_hours": 0.94, "longest_run": "Our DFT code, revPBE+D3 relaxation (94 atoms, 12 k-points, 10 steps): 47 s on 16 vCPUs (AMD EPYC)"}, {"method": "rVV10", "program": "VASP 6.6.1", "values": {"volume": 9.02, "a": 11.57, "b": 8.592, "c": 8.74, "β": 102.45}}, {"method": "vdW-DF-cx", "program": "VASP 6.6.1", "values": {"volume": 8.91, "a": 11.498, "b": 8.594, "c": 8.678, "β": 102.42}}, {"method": "vdW-DF2", "program": "VASP 6.6.1", "values": {"volume": 9.42, "a": 11.801, "b": 8.672, "c": 8.862, "β": 102.53}}, {"method": "vdW-DF3-opt2", "program": "VASP 6.6.1", "values": {"volume": 8.84, "a": 11.473, "b": 8.562, "c": 8.668, "β": 102.54}}], "meta-GGAs": [{"method": "LAK", "program": "VASP 6.6.1", "values": {"volume": 8.93, "a": 11.569, "b": 8.554, "c": 8.695, "β": 102.58}}, {"method": "MS2", "program": "VASP 6.6.1", "values": {"volume": 9.0, "a": 11.61, "b": 8.595, "c": 8.673, "β": 102.24}}, {"method": "revTPSS", "program": "VASP 6.6.1", "values": {"volume": 9.22, "a": 11.693, "b": 8.673, "c": 8.739, "β": 101.9}}, {"method": "r²SCAN", "program": "our DFT code", "values": {"volume": 8.89, "a": 11.516, "b": 8.577, "c": 8.665, "β": 102.39}, "vCPU_hours": 0.93, "longest_run": "Our DFT code, r²SCAN relaxation (94 atoms, 54 k-points, 2 steps): 44 s on 16 vCPUs (AMD EPYC)"}, {"method": "r²SCAN", "program": "VASP 6.6.1", "values": {"volume": 8.89, "a": 11.517, "b": 8.573, "c": 8.667, "β": 102.36}}, {"method": "r²SCAN+D3", "program": "our DFT code", "values": {"volume": 8.74, "a": 11.442, "b": 8.532, "c": 8.627, "β": 102.56}, "vCPU_hours": 1.2, "longest_run": "Our DFT code, r²SCAN+D3 relaxation (94 atoms, 54 k-points, 2 steps): 60 s on 16 vCPUs (Intel Xeon)"}, {"method": "r²SCAN+D4", "program": "our DFT code", "values": {"volume": 8.76, "a": 11.447, "b": 8.535, "c": 8.631, "β": 102.56}, "vCPU_hours": 1.3, "longest_run": "Our DFT code, r²SCAN+D4 relaxation (94 atoms, 54 k-points, 2 steps): 77 s on 16 vCPUs (Intel Xeon)"}, {"method": "r²SCAN+rVV10", "program": "our DFT code", "values": {"volume": 8.7, "a": 11.416, "b": 8.519, "c": 8.615, "β": 102.65}, "vCPU_hours": 1.1, "longest_run": "Our DFT code, r²SCAN+rVV10 single point with band energies (94 atoms, 12 k-points, bands at 60 k-points): 46 s on 16 vCPUs (Intel Xeon)"}, {"method": "SCAN", "program": "VASP 6.6.1", "values": {"volume": 8.79, "a": 11.457, "b": 8.549, "c": 8.639, "β": 102.31}}], "hybrid functionals": [{"method": "B3LYP", "program": "our DFT code", "values": {"volume": 9.32, "a": 11.764, "b": 8.663, "c": 8.787, "β": 102.1}, "vCPU_hours": 3.1, "longest_run": "Our DFT code, B3LYP relaxation (94 atoms, 6 k-points, 9 steps): 2.5 min on 32 vCPUs (Intel Xeon)"}, {"method": "HSE06", "program": "our DFT code", "values": {"volume": 9.07, "a": 11.634, "b": 8.613, "c": 8.705, "β": 102.17}, "vCPU_hours": 2.4, "longest_run": "Our DFT code, HSE06 relaxation (94 atoms, 6 k-points, 10 steps): 87 s on 32 vCPUs (AMD EPYC)"}, {"method": "HSE06", "program": "VASP 6.6.1", "values": {"volume": 9.08, "a": 11.638, "b": 8.61, "c": 8.707, "β": 102.13}}, {"method": "HSE06+D3", "program": "our DFT code", "values": {"volume": 8.79, "a": 11.488, "b": 8.531, "c": 8.634, "β": 102.44}, "vCPU_hours": 3.2, "longest_run": "Our DFT code, HSE06+D3 relaxation (94 atoms, 6 k-points, 9 steps): 2.4 min on 32 vCPUs (AMD EPYC)"}, {"method": "HSEsol", "program": "our DFT code", "values": {"volume": 8.76, "a": 11.444, "b": 8.542, "c": 8.616, "β": 101.99}, "vCPU_hours": 13, "longest_run": "Our DFT code, HSEsol relaxation (94 atoms, 6 k-points, 11 steps): 15 min on 32 vCPUs (AMD EPYC)"}, {"method": "PBE0", "program": "our DFT code", "values": {"volume": 9.06, "a": 11.628, "b": 8.612, "c": 8.703, "β": 102.13}, "vCPU_hours": 2.9, "longest_run": "Our DFT code, PBE0 relaxation (94 atoms, 6 k-points, 8 steps): 2.6 min on 32 vCPUs (Intel Xeon)"}, {"method": "r²SCAN0", "program": "our DFT code", "values": {"volume": 8.79, "a": 11.493, "b": 8.538, "c": 8.624, "β": 102.48}, "vCPU_hours": 3.1, "longest_run": "Our DFT code, r²SCAN0 relaxation (94 atoms, 6 k-points, 9 steps): 2.6 min on 32 vCPUs (Intel Xeon)"}, {"method": "r²SCANh", "program": "our DFT code", "values": {"volume": 8.85, "a": 11.507, "b": 8.561, "c": 8.648, "β": 102.42}, "vCPU_hours": 2.7, "longest_run": "Our DFT code, r²SCANh relaxation (94 atoms, 6 k-points, 7 steps): 2.1 min on 32 vCPUs (Intel Xeon)"}]}, "without_a_value": [{"methods": ["r²SCAN in ABINIT"], "why": "It gave no result. Our own script stopped ABINIT's run of band energies, because its log had been silent for 30 minutes. But ABINIT logs only the first k-point of such a run, so it was probably still working. That is listed as an error, though the stop was ours."}, {"methods": ["r²SCAN-L in VASP"], "why": "Our set-up doesn't run it."}, {"methods": ["OFR2 in VASP"], "why": "Our set-up doesn't run it."}]}